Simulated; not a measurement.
{"formula": "C5H5BF4KNO", "space_group": "Pbcm", "property": "electric field gradients and quadrupole couplings", "method": {"name": "r²SCAN+rVV10", "program": "dft", "known_error": "In our tests on 74 crystals, 83 quadrupole couplings of various elements lay typically 10% from the measured ones, and within 25% four times in five, though small ones can be far off."}, "notes": ["The gradients are for atoms at rest. Vzz is the tensor's principal value of largest size. A coupling is the size of eQVzz/h, for the isotope's tabulated quadrupole moment Q (Stone, IAEA, INDC(NDS)-0833, 2021). A site's number counts its element's sites in the structure's order.", "Our tests had no ²H, and no ¹⁴N in a molecule. Where water or a CH₃, NH₃ or NH₄ group turns, a measured coupling is an average, and can be far smaller.", "The remaining notes are on the crystal's structure and ground state.", "The gap in r²SCAN+rVV10 is typically 20 to 30% too narrow, by our tests."], "caution": "Some of these results are doubtful; see the notes after them.", "values": {"sites": {"K": {"Vzz_1e21_V_per_m2": -1.24, "asymmetry": 0.48, "isotope": "39K", "quadrupole_coupling_size_MHz": 1.8, "highest_NQR_line_MHz": 0.935}, "B": {"Vzz_1e21_V_per_m2": -1.41, "asymmetry": 0.14, "Vzz_axis": "at 67° to its shortest bond (to F)", "isotope": "11B", "quadrupole_coupling_size_MHz": 1.38, "highest_NQR_line_MHz": 0.694}, "C1": {"Vzz_1e21_V_per_m2": 2.26, "asymmetry": 0.82}, "C2": {"Vzz_1e21_V_per_m2": 4.31, "asymmetry": 0.63}, "C3": {"Vzz_1e21_V_per_m2": 3.19, "asymmetry": 0.24}, "C4": {"Vzz_1e21_V_per_m2": -4.53, "asymmetry": 0.86}, "C5": {"Vzz_1e21_V_per_m2": 2.76, "asymmetry": 0.88}, "O": {"Vzz_1e21_V_per_m2": -13.7, "asymmetry": 0.86, "isotope": "17O", "quadrupole_coupling_size_MHz": 8.5, "highest_NQR_line_MHz": 2.3}, "N": {"Vzz_1e21_V_per_m2": -8.53, "asymmetry": 0.24, "isotope": "14N", "quadrupole_coupling_size_MHz": 4.21, "highest_NQR_line_MHz": 3.42}, "H1": {"Vzz_1e21_V_per_m2": 2.71, "asymmetry": 0.1, "isotope": "2H", "quadrupole_coupling_size_MHz": 0.188, "highest_NQR_line_MHz": 0.145}, "H2": {"Vzz_1e21_V_per_m2": 2.81, "asymmetry": 0.05, "isotope": "2H", "quadrupole_coupling_size_MHz": 0.194, "highest_NQR_line_MHz": 0.148}, "H3": {"Vzz_1e21_V_per_m2": 2.8, "asymmetry": 0.09, "isotope": "2H", "quadrupole_coupling_size_MHz": 0.194, "highest_NQR_line_MHz": 0.15}, "H4": {"Vzz_1e21_V_per_m2": 3.59, "asymmetry": 0.12, "isotope": "2H", "quadrupole_coupling_size_MHz": 0.248, "highest_NQR_line_MHz": 0.194}, "F1": {"Vzz_1e21_V_per_m2": 14.3, "asymmetry": 0.0}, "F2": {"Vzz_1e21_V_per_m2": 27.4, "asymmetry": 0.12}, "F3": {"Vzz_1e21_V_per_m2": 14.0, "asymmetry": 0.07}}}, "structure": {"cell": {"a": 8.5, "b": 13.686, "c": 6.859}, "sites": [["K", "4d", 0.027, 0.19, 0.25], ["B", "4d", 0.1729, 0.425, 0.25], ["C", "4d", 0.3165, 0.9701, 0.25], ["C", "4d", 0.3592, 0.4469, 0.25], ["C", "4d", 0.4231, 0.5408, 0.25], ["C", "4d", 0.4152, 0.0502, 0.25], ["C", "4d", 0.4662, 0.3697, 0.25], ["O", "4c", 0.7963, 0.25, 0], ["N", "4d", 0.3771, 0.8799, 0.25], ["H", "4d", 0.1893, 0.978, 0.25], ["H", "4d", 0.3487, 0.6053, 0.25], ["H", "4d", 0.4243, 0.2948, 0.25], ["H", "8e", 0.2717, 0.7096, 0.5818], ["F", "4d", 0.0836, 0.5112, 0.25], ["F", "4d", 0.3503, 0.1403, 0.25], ["F", "8e", 0.1297, 0.1323, 0.5851]], "relaxed_in": "r²SCAN+rVV10", "starting_structure": "a measured one from the Crystallography Open Database"}, "ground_state": {"method": "r²SCAN+rVV10", "program": "dft", "energy_above_hull_meV_per_atom": 268, "magnetic_order": "none"}, "notes_on_the_results": {"notes": ["Among the atoms of B, Vzz lies along 2 different directions.", "By Löwdin's projections, B's p orbital along the axis of Vzz holds 0.69 electrons, and the two across it 0.48 each on average. These counts move charge from anions to cations, so they compare only between sites with like neighbours, and to about 0.03 electron. In our tests such counts followed large changes of a gradient, but not always those of about 10%.", "Where the asymmetry is near 1, Vzz's sign and axis say little."]}, "run_times": {"this_property": ["r²SCAN+rVV10 single point with electric field gradients (72 atoms, 48 k-points): 24 s on 16 vCPUs (AMD EPYC).", "r²SCAN+rVV10 single point (72 atoms, 48 k-points): 39 s on 16 vCPUs (AMD EPYC).", "Together these used 17 vCPU-minutes."]}}